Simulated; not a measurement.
{"formula": "TaRu3", "space_group": "Imm2", "property": "relaxed structure and formation energy", "method": {"name": "r²SCAN", "program": "dft", "known_error": "On alloys and other crystals with few anions or none in our tests, it missed measured formation enthalpies by 0.05 eV per atom and volumes by 1.5% on average. Its competing phases and elements may have used one too. Put on one zero, their energies agreed within 0.13 meV per atom in nine of ten, but about one magnetic run in fifty ended in another state."}, "notes": ["A learned potential took the relaxation's first steps, and DFT finished it. No distortion of lower symmetry was looked for, except any that an order of spins or orbitals brings, so the crystal may be unstable against one.", "The values with spin–orbit coupling rest on a further run, with no atom moved. All the others leave it out.", "The hull is built from a list of measured and predicted phases of these elements, in the same method. Most of those were relaxed by a learned potential and then loosely by DFT, which in a few left the potential's cell as it was.", "In our tests the cohesive energies of 22 transition metals missed by 0.4 eV per atom on average, and a compound carries its elements' errors in proportion.", "The states at the Fermi level are averaged over about 0.1 eV.", "A label such as Ru1 counts that element's sites, in the structure's order.", "The formation energy is relative to bcc Ta and hcp Ru."], "values": {"formation_energy_eV_per_atom": -0.165, "energy_above_hull_meV_per_atom": 103, "cohesive_energy_eV_per_atom": 6.88, "band_gap_eV": 0.0, "states_at_fermi_level_per_eV_per_atom": 0.6, "unenhanced_sommerfeld_coefficient_mJ_per_K2_per_mol_of_atoms": 1.42, "density_g_per_cm3": 13.85, "volume_Å3_per_atom": 14.51, "magnetic_order": "none", "formation_energy_with_spin_orbit_eV_per_atom": -0.169, "band_gap_with_spin_orbit_eV": 0.0, "states_at_fermi_level_with_spin_orbit_per_eV_per_atom": 0.61, "dimensions_of_bonding": 3, "is_polar": true, "nearest_neighbours_Å": {"Ta–Ru": 2.67, "Ru–Ru": 2.7}, "neighbours": {"Ta": "10 Ru at 2.67 to 2.77 Å and 2 Ta at 2.79 Å [anticuboctahedron]", "Ru1": "8 Ru (4 at 2.70, 2 at 2.72 and 2 at 2.79 Å) and 4 Ta (2 at 2.73 and 2 at 2.77 Å) [anticuboctahedron]", "Ru2": "3 Ta (1 at 2.67 and 2 at 2.75 Å) and 9 Ru at 2.70 to 2.79 Å [anticuboctahedron]"}, "lowest_mixture_of_other_formulas": [{"formula": "Ta3Ru5", "space_group": "Pbam", "share_of_atoms": 0.667, "formation_energy_eV_per_atom": -0.401, "structure_is_by_analogy": true}, {"formula": "Ru", "share_of_atoms": 0.333}], "energy_above_that_mixture_meV_per_atom": 103}, "structure": {"cell": {"a": 2.786, "b": 8.773, "c": 4.751}, "sites": [["Ta", "2a", 0, 0, 0], ["Ru", "2b", 0, 0.5, 0.0051], ["Ru", "4d", 0, 0.2473, 0.6739]], "relaxed_in": "r²SCAN", "before_relaxation": {"source": "a calculated one from the Alexandria database", "space_group": "Imm2", "cell": {"a": 2.807, "b": 8.837, "c": 4.796}, "sites": [["Ta", "2a", 0, 0, 0], ["Ru", "2b", 0, 0.5, 0.0054], ["Ru", "4d", 0, 0.2478, 0.6739]]}}, "notes_on_the_results": {"notes": ["Another structure of this formula, one from the Materials Project in space group Pm-3m, lies 38 meV per atom below the crystal. That structure has a formation energy of −0.202 eV per atom and 14.5 Å³ per atom, and is listed with 4 atoms in its primitive cell. On its own mesh of k-points, that structure's gap is zero in r²SCAN.", "No lower state came from starting with parallel spins."]}, "run_times": {"relaxation_and_ground_state": ["The learned potential PET-MAD, first guess at the structure, which DFT may not use (4 atoms): 15 s on 4 vCPUs (Intel Xeon).", "r²SCAN single point, 4 runs (4 atoms): from 9 s (144 k-points, spin-polarised) to 16 s (540 k-points, spin-polarised, light settings) on 4 vCPUs (AMD EPYC), summing to 49 s.", "r²SCAN relaxation (4 atoms, 648 k-points, 7 steps): 23 s on 4 vCPUs (AMD EPYC).", "r²SCAN relaxation (4 atoms, 3,645 k-points, 5 steps): 27 s on 16 vCPUs (AMD EPYC).", "r²SCAN single point with band energies (4 atoms, 768 k-points, bands at 588 k-points): 34 s on 4 vCPUs (AMD EPYC).", "r²SCAN single point with density of states (4 atoms, 3,087 k-points): 12 s on 16 vCPUs (AMD EPYC).", "r²SCAN+SOC single point with density of states (4 atoms, 3,087 k-points): 36 s on 16 vCPUs (AMD EPYC).", "Together these used 28 vCPU-minutes."]}}